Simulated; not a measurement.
{"formula": "MnZrO4", "space_group": "P2/c", "property": "altermagnetism and spin splitting", "method": {"name": "r²SCAN+U (U = 1.7 eV on Mn)", "program": "dft", "known_error": "Its classing of a given order agreed with a second analysis for all 137 antiferromagnets in our tests, so it is as sure as the calculated order and structure."}, "notes": ["In the calculated order, spins are opposed in all of the Mn–Mn pairs at 3.04 Å and in none at 4.32 Å. The real crystal's pattern can be another.", "The remaining notes are on the crystal's structure and ground state.", "In our tests on oxides, the gap in r²SCAN with a U missed measured ones by 0.5 eV on average, and was about as often too wide as too narrow.", "r²SCAN+U can choose the wrong magnetic order, or give one to a crystal that really has none."], "values": {"is_altermagnet": false, "largest_spin_moment_within_a_sphere_μB": 2.53}, "structure": {"cell": {"a": 4.779, "b": 5.204, "c": 5.04, "beta": 98.84}, "sites": [["Mn", "2e", 0, 0.1634, 0.25], ["Zr", "2f", 0.5, 0.719, 0.25], ["O", "4g", 0.2313, 0.0794, 0.9832], ["O", "4g", 0.2571, 0.4055, 0.402]], "relaxed_in": "r²SCAN+U (U = 1.7 eV on Mn)", "starting_structure": "a calculated one from the Alexandria database"}, "ground_state": {"method": "r²SCAN+U", "program": "dft", "energy_above_hull_meV_per_atom": 44, "magnetic_order": "antiferromagnetic"}, "notes_on_the_results": {"notes": ["It isn't an altermagnet, since a translation takes one spin's atoms to the other's, which makes the two spins' bands the same at every k-point. None of the orders that were searched is one."]}}